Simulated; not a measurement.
{"formula": "Hf", "space_group": "P6_3/mmc", "property": "relaxed structure and ground state", "method": {"name": "r²SCAN+D3", "program": "dft", "in_general": "The crystal is relaxed with density functional theory in a plane-wave PAW code, using r²SCAN+D3, with spin. That is r²SCAN, a meta-GGA functional, with the D3(BJ) correction for dispersion forces. DFT starts from a learned potential's guess (PET-MAD or PET-OMat) where that lies near the starting structure, and from the starting structure too where the guess goes far. A few collinear magnetic orders are tried wherever a moment survives, and the relaxation keeps the starting symmetry unless such an order lowers it. All this is at 0 K, for perfectly ordered crystals, without zero-point energy, spin–orbit coupling or a Hubbard U. D3 adds an attraction between pairs of atoms, whose strength goes by their elements and their numbers of neighbours. It is used with Becke–Johnson damping and without its three-body term. D4 has one, but its pair terms differ too, since they depend on charges and have other fitted numbers. In the binding between layers, chains or molecules, that difference outweighed the triples in about half of 38 crystals that we compared. For some elements the pairs' strength can change abruptly with the number of neighbours, which put steps of up to 75 meV per atom in the energies of their measured crystals as we scaled the cells. Such steps turned up with Cr, Mn, Fe, Co, Ni, Ge, Mo, Tc, Ru, Pd, In, Sn, W, Re, Tl and Pb, though seldom with some of them."}, "values": {"volume_Å3_per_atom": 22.04, "density_g_per_cm3": 13.45, "formation_energy_eV_per_atom": 0.0, "band_gap_eV": 0.0, "magnetic_order": "none"}, "structure": {"cell": {"a": 3.183, "c": 5.025}, "sites": [["Hf", "2c", "1/3", "2/3", 0.25]], "relaxed_in": "r²SCAN+D3", "starting_structure": "a measured one from the Crystallography Open Database", "before_relaxation": {"space_group": "P6_3/mmc", "cell": {"a": 3.196, "c": 5.051}, "sites": [["Hf", "2c", "1/3", "2/3", 0.25]]}}, "measured": ["Measured at an unlisted temperature: a = 3.196 Å and c = 5.051 Å (Russell, Journal of Applied Physics 24, 232, 1953; COD 1539076). The relaxed volume is 1.3% smaller."], "notes_on_the_results": {"notes": ["Relaxed Hf: space group P6_3/mmc, 2 atoms in the primitive cell, 22.04 Å³ per atom, 13.45 g/cm³", "Neighbours: Hf has 12 Hf (6 at 3.11 and 6 at 3.18 Å) [anticuboctahedron].", "Formation energy: 0.000 eV per atom, from hcp Hf (space group P6_3/mmc).", "Magnetism: no moments. No lower state came from starting with parallel spins.", "Band gap (r²SCAN+D3): none, so it is a metal. The density of states at the Fermi level, averaged over about 0.1 eV, is 0.61 per eV per atom."]}, "run_times": {"this_calculation": ["r²SCAN+D3 single point, 3 runs (2 atoms): from 2 s (1,521 k-points, light settings) to 18 s (1,521 k-points, spin-polarised, light settings) on 4 vCPUs, summing to 23 s.", "r²SCAN+D3 relaxation, 2 runs (2 atoms): 26 s (5,733 k-points, 4 steps) and 36 s (2,560 k-points, 5 steps) on 4 vCPUs.", "r²SCAN+D3 single point with band energies (2 atoms, 1,152 k-points, bands at 356 k-points): 6 s on 4 vCPUs (AMD EPYC).", "s-dftd3, D3 dispersion energies at several volumes (2 atoms): 1 s on 4 vCPUs (AMD EPYC).", "Together these used 6.1 vCPU-minutes."]}}